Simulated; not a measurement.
{"formula": "Cu2MoSe4", "space_group": "P-42m", "property": "point defect", "of": {"defect": "F on Se's site"}, "method": {"name": "HSE06 supercell at one k-point, with the atoms held where r²SCAN+rVV10 left them after a search in PBEsol, and corrected for its size", "program": "VASP 6.6.1, with our DFT code for the band gap and the permittivities, and pydefect 0.10.1 for the correction"}, "notes": ["Charges from +1 to −1 were calculated, in a supercell of 56 atoms whose images lie 11.0 Å apart. There, at one mean-value k-point, away from Γ, VASP relaxed eleven defect structures with PBEsol, and then, with r²SCAN+rVV10, the best at each charge that the defect held. A relaxation stops, often at its first step in the second functional, once it is predicted to gain under 4 meV more in the first or 8 meV in the second, and that gain is counted. One that runs out of steps may have up to 50 meV left. The size correction (after Kumagai and Oba) uses a static permittivity of 6.4 to 8.6 by axis.", "Only the nearest neighbours are listed, so longer bonds may be left out.", "The remaining notes are on the crystal's structure and ground state.", "r²SCAN+rVV10 puts Cu's and Ag's filled d levels too high, so such a compound's gap is typically 0.6 to 1.1 eV too narrow, and can close."], "values": {"host_band_gap_eV": 1.35, "stable_charges": [1, 0], "further_charges_may_be_stable": true, "transition_levels": [{"charges": "+1/0", "above_valence_band_eV": 0.55, "below_conduction_band_eV": 0.8}]}, "structure": {"cell": {"a": 5.497, "c": 5.48}, "sites": [["Cu", "2e", 0.5, 0, 0], ["Mo", "1a", 0, 0, 0], ["Se", "4n", 0.2441, 0.2441, 0.2566]], "relaxed_in": "r²SCAN+rVV10", "starting_structure": "a calculated one from the Alexandria database"}, "ground_state": {"method": "r²SCAN+rVV10", "program": "our DFT code", "energy_above_hull_meV_per_atom": 45, "magnetic_order": "none"}, "notes_on_the_results": {"notes": ["VASP then ran HSE06 on four of the defect's structures and on the perfect cell, with the atoms held. Those are the states that were stable in r²SCAN or might become so, and the hybrid hasn't tested any other charge. The valence-band top is the perfect cell's highest level, moved by r²SCAN's step from its k-point to the true top, and the gap of 1.4 eV is HSE06's by our DFT code.", "As the Fermi level rises through the gap, the defect's charge goes from +1 to 0. (+1/0) lies 0.55 eV above the valence-band top and 0.80 eV below the conduction-band bottom. No negative state was found to be stable in the gap (but no starting structure put a second electron into the first one's distortion).", "Counting from the valence-band top, the study from r²SCAN+rVV10's energies, in the same gap, has (+1/0) at 0.62 eV. That study's energy at a charge of 0 isn't plain r²SCAN's, whose self-interaction tends to spread a carrier. The trapped electron's energy is taken from its orbital, as calculated in the same structure without that carrier. Not all of that study's levels are settled.", "At a charge of +1, it has 1 Mo at 1.89 Å, where Se had 1 Mo at 2.36 Å and 2 Cu at 2.40 Å (of which 2 Cu are now 2.66 to 2.70 Å away), and lies 0.4 Å off the site. At a charge of 0, with one unpaired electron and 81% of the atoms' spin on one Mo, it has 1 Mo at 1.91 Å, where Se had 1 Mo at 2.36 Å and 2 Cu at 2.40 Å (of which 2 Cu are now 2.65 to 2.74 Å away), and lies 0.4 Å off the site.", "With self-interaction taken out, the study in r²SCAN traps an electron 0.73 eV from the conduction-band bottom, at a charge of 0. Methods can differ by half an eV or more on such a carrier, even on one structure.", "The remaining notes are on the crystal's structure and ground state.", "Another structure of this formula, one built by analogy with a form of Cu₂WSe₄, in space group I-42m, lies 8 meV per atom below the crystal."], "on_the_method": {"known_error": "Twenty donors' levels were 0.13 eV from measured ones on average, but the eight deeper than 0.1 eV were 0.3 off and the worst 1.2."}}, "run_times": {"this_property": ["Our DFT code, r²SCAN single point, 2 runs (7 atoms): 7 s (54 k-points) and 14 s (250 k-points) on 4 vCPUs (AMD EPYC).", "Our DFT code, r²SCAN single point with band energies, 4 runs (7 atoms): from 11 s (108 k-points, bands at 4 k-points) to 22 s (128 k-points, bands at 99 k-points) on 4 vCPUs, summing to 61 s.", "Our DFT code, HSE06 single point with band energies (7 atoms, 5×5×5 k-mesh, bands at 6 k-points): 60 s on 16 vCPUs (AMD EPYC).", "Our DFT code, r²SCAN DFPT Γ-point phonons, permittivity and Born charges with their ground state (7 atoms, 128 k-points, further k-points of its own for the field's response): 34 s on 16 vCPUs (AMD EPYC).", "pydefect, finite-size charge corrections, 16 runs: 2 to 3 s each on 4 vCPUs, summing to 38 s.", "Its runs, timed or not, include those on the perfect crystal, and the semilocal search for the defect's structures."]}}